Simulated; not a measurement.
{"formula": "LaTiIr2Al", "space_group": "I-4m2", "property": "optical response and colour of a metal", "method": {"name": "r²SCAN", "program": "dft", "known_error": "In our tests on 21 metals, its reflectance near 633 nm missed the measured one by 4 percentage points in the median, but by 19 to 28 in copper, TiN and AuAl₂, and in an earlier test by 38 in VN."}, "notes": ["The spectrum is that of independent particles, without local fields or spin–orbit coupling. The free electrons' damping isn't calculated, but taken as 0.1 eV. The transitions between bands are smeared by 0.1 eV, and their lifetimes, which would smooth peaks and dips, are left out.", "A reflectance is a flat surface's at normal incidence, and the colour is that of its mirror reflection in daylight. They and ε are means over polarisations. The film is free-standing and has that mean ε, and the sunlight is AM1.5G. The sphere is far smaller than the wavelength, and a value for a range is a mean over photon energy. The dip is the lowest clear local minimum from 390 to 750 nm, and its place is only rough.", "r²SCAN misplaces the f levels of La, so the transitions from or to them are unreliable.", "The lowest plasmon is taken as the first energy at which ε₁ rises through zero with an ε₂ under 2, or under 5 if that zero is sharp. The strongest peak of energy loss can lie far higher. Over 8 eV ε₁ often grazes zero, so the plasmon can be many eV wide, and another zero could have counted. Its energy hasn't been tested against measurement."], "structure": {"cell": {"a": 4.105, "c": 11.498}, "sites": [["La", "2a", 0, 0, 0], ["Ti", "2c", 0, 0.5, 0.25], ["Ir", "4e", 0, 0, 0.382], ["Al", "2d", 0, 0.5, 0.75]], "relaxed_in": "r²SCAN", "starting_structure": "a calculated one from the Alexandria database"}, "values": {"unscreened_plasma_energy_of_free_electrons_eV": 3.53, "least_unscreened_plasma_energy_over_polarisations_eV": 2.78, "polarisation_of_plasmon_and_onset": "across c", "lowest_plasmon_eV": 13.95, "interband_onset_eV": null, "reflectance_percent": {"450 nm": 52, "550 nm": 50, "633 nm": 47, "650 nm": 48}, "permittivity_at_633_nm": {"ε1": 5.4, "ε2": 16}, "dip_in_reflectance": {"wavelength_nm": 610, "reflectance_percent": 45}, "interband_ε2": {"0.5 eV": 56, "0.75 eV": 52, "1 eV": 34, "1.25 eV": 23, "1.5 eV": 17, "2 eV": 15, "3 eV": 18, "5 eV": 9.1}, "colour_CIELAB": {"L*": 75, "a*": -2, "b*": -3, "C*": 4}, "sunlight_absorbed_by_an_opaque_piece_percent": 45, "daylight_through_a_10_nm_film_percent": 23, "width_of_hyperbolic_range_eV": 0.0, "absorption_of_a_small_sphere_in_water_um2_per_um3": {"400 to 700 nm": 12, "700 to 1350 nm": 6.0}, "mean_interband_ε2_from_800_to_2500_nm": 36}, "ground_state": {"method": "r²SCAN", "program": "dft", "energy_above_hull_meV_per_atom": 0, "magnetic_order": "none"}, "notes_on_the_results": {"notes": ["The free electrons' plasma energy is 3.53 eV (3.9 across c and 2.8 along c). The plasmon is given for light polarised across c, where the crystal conducts best. That polarisation's ε₁ first rises through zero at 1.58 eV, but with an ε₂ of 19 that is too damped to count as a plasmon. The lowest zero that is sharp, or has little loss, is the plasmon at 13.95 eV.", "Up to 8 eV, the mean ε₂ of the transitions between bands has a local peak of 22 at 2.5 eV. For light polarised across c, the ε₂ of the transitions between bands is already over 1 at 0.3 eV, the lowest energy that is looked at, so no onset is given. A clear window, in which it stays under 1 just above the plasmon, is looked for only where the plasmon lies under 5 eV.", "The absorption of a small sphere of it in water has no strong, clear peak between 0.5 and 5 eV, but rises to 58 μm² per μm³ by 5 eV. The sphere's plasmon needs ε₁ near −3.5 and a small ε₂.", "From 2.63 eV to 3.56 eV, ε₁ is negative for one polarisation and positive for another, and that is the widest of several such stretches. But to count as hyperbolic it has to be larger in size than ε₂ in both, and no such range is 0.05 eV wide. Within that stretch it comes nearest at 2.84 eV, where ε is 3.7 + 17i across c and −5.2 + 25i along c."]}, "run_times": {"this_property": ["r²SCAN single point with independent-particle optics (5 atoms, 800 k-points, 400-point k-mesh for the optics, 88 bands, k·p interpolation between the k-points): 49 s on 4 vCPUs (AMD EPYC)."]}}